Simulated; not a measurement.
{"formula": "CsMn3O6", "space_group": "C2/m", "property": "magnetic ordering temperature, exchange couplings and magnons", "method": {"name": "r²SCAN+U (U = 1.7 eV on Mn) fit to collinear orders' energies, with a classical Monte Carlo", "program": "The DFT code and UppASD 6.0.2", "known_error": "On oxides and fluorides with a U it was mostly too low, and came within a quarter of the measured ordering temperature for 7 of 9 in our first test but only 1 of 11 in a second, where it gave 0.1 to 2 times the measured one, and it was far too high for a ferromagnetic iodide."}, "notes": ["The couplings are from the energies of collinear orders, with the relaxed crystal held. 23 runs were made, in cells of up to 20 atoms. The k-meshes have 60 to 120 points.", "The magnons are from linear spin-wave theory without anisotropy.", "The Curie–Weiss temperature is much rougher than an ordering temperature, and can have the wrong sign where couplings compete.", "A coupling's neighbours are the number of such pairs that an atom of its first site has, on average.", "With a U the couplings and magnons may still be too strong. Classical spins order too low, which can hide that in the temperature.", "An element's sites are numbered as they come in the structure.", "The remaining notes are on the crystal's structure and ground state.", "In our tests on oxides, the gap in r²SCAN with a U missed measured ones by 0.5 eV on average, and was about as often too wide as too narrow.", "r²SCAN+U can choose the wrong magnetic order, or give one to a crystal that really has none."], "caution": "Some of these results are doubtful; see the notes after them.", "values": {"neel_temperature_K": 83, "mean_field_temperature_K": 177, "curie_weiss_temperature_K": 13, "model_keeps_the_order": true, "magnon_bandwidth_meV": 40, "fastest_magnon_speed_km_per_s": 4.3, "slowest_magnon_speed_km_per_s": 0.59, "mean_spins_with_what_they_induce_μB": {"Mn1": 4.0, "Mn2": 3.0}, "chief_couplings": [{"pair": "Mn2–Mn2", "distance_Å": 2.86, "neighbours": 2, "spins": "opposed", "J_meV": 4.2}, {"pair": "Mn2–Mn2", "distance_Å": 2.98, "neighbours": 1, "spins": "parallel", "J_meV": 4.1}, {"pair": "Mn2–Mn2", "distance_Å": 4.96, "neighbours": 2, "spins": "parallel", "J_meV": -0.9}, {"pair": "Mn2–Mn2", "distance_Å": 5.06, "neighbours": 4, "spins": "opposed", "J_meV": 0.7}, {"pair": "Mn2–Mn2", "distance_Å": 5.78, "neighbours": 2, "spins": "parallel", "J_meV": -0.47}, {"pair": "Mn2–Mn2", "distance_Å": 7.29, "neighbours": 2, "spins": "opposed", "J_meV": 0.13}, {"pair": "Mn2–Mn2", "distance_Å": 7.29, "neighbours": 2, "spins": "parallel", "J_meV": 0.07}, {"pair": "Mn1–Mn2", "distance_Å": 2.89, "neighbours": 4, "spins": "opposed", "J_meV": -10.1}, {"pair": "Mn1–Mn2", "distance_Å": 2.92, "neighbours": 2, "spins": "parallel", "J_meV": 14.0}, {"pair": "Mn1–Mn2", "distance_Å": 5.76, "neighbours": 4, "spins": "parallel", "J_meV": 1.2}, {"pair": "Mn1–Mn1", "distance_Å": 4.96, "neighbours": 2, "spins": "parallel", "J_meV": 0.47}, {"pair": "Mn1–Mn1", "distance_Å": 5.06, "neighbours": 4, "spins": "opposed", "J_meV": 0.8}, {"pair": "Mn1–Mn1", "distance_Å": 7.29, "neighbours": 2, "spins": "opposed", "J_meV": -0.23}]}, "structure": {"cell": {"a": 4.96, "b": 8.817, "c": 7.288, "beta": 103.25}, "sites": [["Cs", "2a", 0, 0, 0], ["Mn", "2d", 0, 0.5, 0.5], ["Mn", "4h", 0, 0.1687, 0.5], ["O", "4i", 0.2102, 0, 0.6339], ["O", "8j", 0.2238, 0.3221, 0.6415]], "relaxed_in": "r²SCAN+U (U = 1.7 eV on Mn)", "starting_structure": "a calculated one, made by putting other elements into a structure from the Materials Project or the Crystallography Open Database and relaxing it with the learned potential PET-OMat"}, "ground_state": {"method": "r²SCAN+U", "program": "dft", "energy_above_hull_meV_per_atom": 0, "magnetic_order": "antiferromagnetic"}, "notes_on_the_results": {"notes": ["They are fitted to E = −Σ J e·e over pairs of unit vectors, so a positive J favours parallel spins. There are 14 couplings, out to 7.3 Å, which take in those of longer bonds. Of the couplings, 1 is too small to tell from none, and taken as none. The fit has no separate term for 2 bonds within that reach, the shortest at 5.84 Å, so their couplings are either missing or taken in by others. The fit misses the energies by 0.03 meV per spin, where those energies span 49 meV per spin.", "All of one atom's couplings add up to: Mn1 +71.4, Mn2 +26.2 meV. In such a sum each counts as positive where it favours this order. In the model, parallel spins lie 18 meV per spin above this order, with the structure held.", "In the model this order is stable against every small turn, so no spiral, canting or other order lies lower.", "In one direction its order has next to no stiffness, since its layers or chains are hardly coupled or since couplings cancel, and a lone layer or chain of such spins never quite orders. So the Monte Carlo's figure is only an estimate: the temperature at which the order spreads across the finite sample that was simulated, or across one of its layers. Whether and where the real crystal orders would depend on its anisotropy and on quantum fluctuations, which are left out.", "With the same couplings, quantum spins that all had one S would have mean-field and Curie–Weiss temperatures (S + 1)/S times as large as these classical ones. But the model's moments differ in size, and if the real spins do too, no such factor holds."]}, "run_times": {"this_property": ["r²SCAN+U single point, 20 runs (20 atoms, spin-polarised): from 5 s (60 k-points) to 53 s (72 k-points) on 16 vCPUs, summing to 6.1 min.", "r²SCAN+U single point, 3 runs (10 atoms, 120 k-points, spin-polarised): 23 to 36 s each on 4 vCPUs (Intel Xeon), summing to 83 s.", "UppASD, classical Heisenberg Monte Carlo temperature scan with the model's ground state and spin waves (6 spins and 58 couplings per cell, supercells of some thousands of spins): 36 s on 16 vCPUs (AMD EPYC).", "Together these used 1.9 vCPU-hours."]}}